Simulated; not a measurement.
{"formula": "HfCu2Au8", "space_group": "C2/m", "property": "optical response and colour of a metal", "method": {"name": "r²SCAN", "program": "dft", "known_error": "In our tests on 21 metals, its reflectance near 633 nm missed the measured one by 4 percentage points in the median, but by 19 to 28 in copper, TiN and AuAl₂, and in an earlier test by 38 in VN."}, "notes": ["The spectrum is that of independent particles, without local fields or spin–orbit coupling. The free electrons' damping isn't calculated, but taken as 0.1 eV. The transitions between bands are smeared by 0.1 eV, and their lifetimes, which would smooth peaks and dips, are left out.", "A reflectance is a flat surface's at normal incidence, and the colour is that of its mirror reflection in daylight. They and ε are means over polarisations. The film is free-standing and has that mean ε, and the sunlight is AM1.5G. The sphere is far smaller than the wavelength, and a value for a range is a mean over photon energy.", "r²SCAN puts the filled d bands of Au too high, so any transitions from them begin too low, in a true metal by some tenths of an eV.", "The lowest plasmon is taken as the first energy at which ε₁ rises through zero with an ε₂ under 2, or under 5 if that zero is sharp."], "structure": {"cell": {"a": 14.503, "b": 4.085, "c": 6.531, "beta": 108.53}, "sites": [["Hf", "2a", 0, 0, 0], ["Cu", "4i", 0.2771, 0, 0.3599], ["Au", "4i", 0.1046, 0, 0.4619], ["Au", "4i", 0.1813, 0, 0.923], ["Au", "4i", 0.355, 0, 0.7947], ["Au", "4i", 0.4552, 0, 0.2698]], "relaxed_in": "r²SCAN", "starting_structure": "a calculated one from the Alexandria database"}, "values": {"unscreened_plasma_energy_of_free_electrons_eV": 4.26, "least_unscreened_plasma_energy_over_polarisations_eV": 3.88, "polarisation_of_plasmon_and_onset": "in the direction in which the crystal conducts best", "lowest_plasmon_eV": null, "interband_onset_eV": null, "reflectance_percent": {"450 nm": 57, "550 nm": 58, "633 nm": 65, "650 nm": 66}, "permittivity_at_633_nm": {"ε1": -10, "ε2": 22}, "interband_ε2": {"0.5 eV": 64, "0.75 eV": 53, "1 eV": 46, "1.25 eV": 44, "1.5 eV": 36, "2 eV": 20, "3 eV": 13, "5 eV": 6.7}, "plasmonic_quality_−ε1/ε2_at_633_nm": 0.46, "colour_CIELAB": {"L*": 81, "a*": 4, "b*": 3, "C*": 5}, "sunlight_absorbed_by_an_opaque_piece_percent": 36, "daylight_through_a_10_nm_film_percent": 24, "width_of_hyperbolic_range_eV": 0.0, "absorption_of_a_small_sphere_in_water_um2_per_um3": {"400 to 700 nm": 16, "700 to 1350 nm": 3.7}, "mean_interband_ε2_from_800_to_2500_nm": 48}, "ground_state": {"method": "r²SCAN", "program": "dft", "energy_above_hull_meV_per_atom": 25, "magnetic_order": "none"}, "notes_on_the_results": {"notes": ["The free electrons' plasma energy is 4.26 eV (4.6 along b, 4.3 at 23° from a and 3.9 at 42° from c). The plasmon is given for light polarised in the direction in which the crystal conducts best. That polarisation's ε₁ first rises through zero at 0.95 eV, but with an ε₂ of 52 that is too damped to count as a plasmon. That polarisation has no plasmon up to 23 eV.", "For light polarised in the direction in which the crystal conducts best, the ε₂ of the transitions between bands is already over 1 at 0.3 eV, the lowest energy that is looked at, so no onset is given.", "At 633 nm, depending on the polarisation, the reflectance runs from 62 to 68%, a contrast of 6 points.", "The absorption of a small sphere of it in water has no strong, clear peak between 0.5 and 5 eV, but rises to 72 μm² per μm³ by 5 eV. The sphere's plasmon needs ε₁ near −3.5 and a small ε₂.", "From 0.51 eV to 1.33 eV, ε₁ is negative for one polarisation and positive for another, and that is the widest of several such stretches. But to count as hyperbolic it has to be larger in size than ε₂ in both, and no such range is 0.05 eV wide. Within that stretch it comes nearest at 0.68 eV, where ε is −24 + 57i at 33° from c and 11 + 64i at 51° from a."]}, "run_times": {"this_property": ["r²SCAN single point with independent-particle optics (11 atoms, 384 k-points, 170 bands, k·p interpolation between the k-points): 65 s on 16 vCPUs (AMD EPYC)."]}}